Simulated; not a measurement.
{"film": "Mo", "face": "Mo(110)", "precursor": "MoO2F2", "co_reactants": ["CH3CH2OH"], "about": "A calculated cycle of thermal atomic layer deposition (ALD), in growth on one face of the film itself, so it says nothing of nucleation on another material. Its values are calculated, and use a measurement only where they say so. The precursor and the process may never have been tried, and volatility wasn't calculated. * marks an adsorbed species, (g) a gas and (s) a solid. Formulas show which atoms are joined, and no multiple bonds.", "caveat": "In rev-vdW-DF2's tests of this slab with Cl, CO and an adatom, a finer k-mesh than the energies' moved an energy of adsorption by up to 0.03 eV (1.5%), a wider cell (where the site was the same) by 0.02 eV (0.8%), and more held layers by 0.02 eV (0.9%), where the percentages are of those energies' mean size.", "series": ["Thermal ALD on Mo(110) with CH3CH2OH, in which the metal's precursor changes", "Thermal ALD on Mo(110) from MoO2F2, in which the co-reactant changes", "Thermal ALD from MoO2F2 and CH3CH2OH, in which the film or its face changes"], "conditions": "MoO2F2 at 10 Pa for 2 s, then CH3CH2OH at 100 Pa for 10 s, each followed by 5 s in vacuum.", "method": {"slab": "The slab was cut from the crystal at rev-vdW-DF2's lattice (a = 3.149 Å), and is 6.7 Å thick, with its lowest 50% of atoms held.", "dft": "Plane-wave PAW DFT in our DFT code. Each adsorbed fragment and each step was calculated alone on a slab about 11 to 14 Å wide. Learned potentials proposed poses and paths, and rev-vdW-DF2 gave the structures and the adsorbates' harmonic vibrations. r²SCAN+rVV10, optB88-vdW and RPBE are single points on those. optB88-vdW is close kin to rev-vdW-DF2, so their agreement shows little. RPBE has no dispersion, and can leave a molecule unbound on those structures, which acts as a false barrier to its landing, so its kinetics means little for bulky precursors.", "network": "The steps were listed by rule: the loss of each ligand, the scissions of small fragments, chosen transfers of H and of ligands, and the ways to volatile products. A step outside that list may be faster. A metal complex or silane that any of our cycles doses is taken only in the pose in which it lands, even where a step makes it on the face. Some have a form that is lower by 0.2 to about 2 eV, so such a step can be far too slow. A larger ligand breaks down only by the one or two routes that a rough search with the learned potential PET-MAD found easiest, and takes H in one order. That choice matters: for one Ru precursor, adding other cycles' carbon fragments cut the growth 7 to 600 times, and the precursor's own deposition thousands of times.", "rates": "Harmonic transition-state theory, on the adsorbates' own modes less a saddle's lowest, with those under 50 cm⁻¹ raised to that, and ideal gases with their full entropy. There's no tunnelling, and equivalent paths count once. Diffusion and a molecule's landing in its adsorbed state are assumed to have no barrier. An atom joins or leaves a solid, with no barrier, as a bare adatom. On a flat face a lone one usually lies well above the solid, so the last ligand may leave more easily at a real step or island. A metal atom can also do so with one of the face's O, as at a kink, and in a further run with one halogen. Either can give etching, which may or may not be real. Where DFT's layers of a compound film's own elements, or of Al or Zn, gather into islands, atoms also pass straight between those and the solids, which can speed etching as well as growth, though a step's values are a lone adatom's. Other atoms first have to leave theirs.", "simulation": "Our own mean-field rate equations, with 15 sites a nm² and nothing fitted to measurements, ran from the clean face for up to 100 cycles. Residues can go on building up for thousands, so even a growth that isn't marked as still changing may later fall, or stop. By-products never return, one with a metal, Si or B but no C or H leaves no faster than its vapour pressure in that functional allows (where it isn't also a reactant, and the calculated solids and 100 Pa of O2 can make it up; RPBE's is often many powers of ten above the others', and can give false etching), and the face keeps its structure. In a cycle, residues stay on top and block the face, and a solid that their chemical potentials favour is only noted. The precursor was also run by itself, on the steps that all its cycles on this face share, and once more with its metal's carbides, nitrides, oxides and phosphides free to grow and one atomic layer of the film within reach. Any carbon of its own can also become graphite, with no barrier, in a third such run, and in no other. In those three its own O, and its N except on a nitride, are crowded as its other fragments are. No other solid has a surface of its own, so the model can miss the growth of an oxide that ends a real window. The cycles ended sooner only where they repeated exactly, or were very slow to integrate. Any others are marked as still changing if their deposit varied by over 5% plus 0.005 atoms a nm² in the last 30, unless they swing. A swing's mean can depend on the time steps. Bare foreign adatoms that are under 1e-20 a site name no solid, unless the face also holds islands of them, or bare carbon chains.", "crowding": "A fragment's binding weakens as in DFT's layers of it, or of one with the same two or more atoms other than H, and steeply beyond the densest, which a small cell can make too sharp for a large ligand. Any other, and NH3, is raised by the layer's spreading pressure times its van der Waals footprint, and if it's volatile by at most its binding. Any attraction in DFT's layers is left out, unless single atoms gather into islands. A gas with a calculated vapour pressure counts as volatile above 1e-4 Pa, a sharp switch that can itself start or stop the growth. Only this cycle's own layers lend their curves, so another cycle on this face may crowd the same fragment differently. A molecule that may lie on top of the layer takes almost no room, so one that evaporates slowly can pile up past a layer. A metal complex's saddle is raised as its reactants are, and any other by the mean of its two sides. There are no hydrogen bonds between unlike species, so NH3 and H2O are hindered too much. In 5678 of our rev-vdW-DF2 calculations of a fragment or a saddle in a layer of another, made after this rule was chosen, the mean rise was 0.52 eV, and 0.80 eV by this rule, whose mean error was 0.50 eV (77% of the rises' mean size). 40% of those layers were of O, CO, Cl or F, and 75% on pure metals. A full layer can jam, since a step's products need their whole size in it, which can give a false lack of growth. Growth can be very sensitive to those sizes: making one residue 7% smaller cut one cycle's a hundredfold, and giving fragments that differ only in H their own sizes, in place of one, moved some onsets by over 200 K, in several functionals alike. The model also assumes that H crowds only H, that bare metal atoms crowd only each other, that a co-reactant's own O, N, halogen, Si, B, Al or Zn species crowd only each other (but for O beside a halide or oxide precursor), and that all the rest crowd each other. In DFT's layers those groups do crowd each other. The assumption stands in for a real layer's defects and for reactions on top of it, so the groups' amounts can add up to more than a real face holds. One further run has a single group. Where a layer was calculated in two cells, and its lone fragment binds more strongly in the wider one than in the narrower, that gain is left out, as is any smaller repulsion."}, "checks_against_measurements": ["This model missed our pass mark against published processes (70% of each outcome right, and temperatures within 50 K, better than guessing their median and 75% in order). So did an earlier version, whose cases guided its changes. It ran at its own doses, on flat faces, and is fitted to no case, but wasn't built blind to any. Growth counted, self-limited or not, at any temperature that the paper tried, unless one foreign solid stayed favoured. The figures are rev-vdW-DF2's. Its new cases are too few for a pass. Of 6 processes that grew the metal, it grew it in 3, but all of those are just old cases with one more dose. In 6 that grew an oxide or a nitride, it grew no metal, but nothing else either. For 7 precursors, its temperatures of decomposition were a mean 219 K from the published ones (42% of the absolute temperature; +162 K with its sign), or 120 K (23%; +40 K) if their carbon can become graphite, against 85 K for guessing their median. Many of the published ones are only upper bounds, and one is disputed. On the old cases, which are no test of the changes, it grew the metal in 19 of the 24 that did (RPBE in 4, and rev-vdW-DF2 in 2 if every adsorbate crowds every other), and wrongly in 3 of the 11 that didn't. It was off by 78 K (16%; +58 K) in 18 lowest reported temperatures of growth, against 47 K for guessing, and by 267 K (50%; +255 K) in 8 of decomposition, or 126 K (24%; +37 K) with graphite, against 86 K. Temperatures outside 50 to 650 °C count as those ends, and without graphite 9 of the 15 precursors didn't decompose below 650 °C. Most of the processes that grew the metal burn the ligands of Ru, Rh or Ir, and none confirms the model's growth from a chloride, or of a silicide or an aluminide.", "Against the tabulated enthalpies of 26 whole reactions of 12 precursors (halides, carbonyls and RuO₄), for each molecule of precursor, the mean absolute error was 1.57 eV (47% of the mean size) in rev-vdW-DF2, 1.59 (47%) in r²SCAN+rVV10, 1.94 (57%) in optB88-vdW and 1.76 (52%) in RPBE. Every one was too far uphill in every method, so the methods' spread doesn't show this error. VASP repeated three of them in all but RPBE, and was a further 0.05 to 0.36 eV uphill (2% to 13% of the error). In rev-vdW-DF2, 93 differences between them of over 0.3 eV (5.1 on average) were 15% off, and 95% had the right sign. So rev-vdW-DF2 missed our pass mark (0.5 eV and 15%). For 3 that burn two precursors' ligands, the mean absolute error was 5.53 eV (8.9% of the mean size) in rev-vdW-DF2, 4.46 (7.1%) in r²SCAN+rVV10, 5.67 (9.1%) in optB88-vdW and 4.88 (7.8%) in RPBE. So rev-vdW-DF2 missed our pass mark (the same).", "Against 15 barriers of small molecules on Ru, Rh, Ir and NiAl, derived from measurements (three are those of functionals that match molecular beams, one of them RPBE), the mean absolute error was 0.41 eV (46% of the mean size) in rev-vdW-DF2, 0.50 (55%) in r²SCAN+rVV10, 0.35 (39%) in optB88-vdW and 0.16 (18%) in RPBE. On average rev-vdW-DF2 put the 7 from the gas 0.56 eV (77%) too low, the 5 splittings on the surface 0.29 eV (31%) too low and the 3 recombinations 0.28 eV (22%) too high. In rev-vdW-DF2, 29 differences between them of over 0.2 eV (0.87 on average) were 58% off, and 86% had the right sign. So rev-vdW-DF2 missed our pass mark (0.2 eV and 25%, with differences under 50% off and 85% right in sign). RPBE met it. Trends between faces are barely tested. No measured case had a halogen, a precursor or a large ligand, or was on Mo or a silicide.", "Against 9 binding energies of H, O and small molecules on Ru, Rh and Ir, derived from measurements, the mean absolute error was 0.33 eV (29% of the mean size) in rev-vdW-DF2, 0.49 (43%) in r²SCAN+rVV10, 0.33 (29%) in optB88-vdW and 0.29 (25%) in RPBE. In rev-vdW-DF2, all of them were too strong. RPBE's error is mostly that of NH₃ and two alkanes, which it binds too weakly or not at all. In rev-vdW-DF2, 7 differences between them of over 0.2 eV (0.61 on average) were 25% off, and 100% had the right sign. So rev-vdW-DF2 missed our pass mark (0.2 eV and 25%, with differences under 50% off and 85% right in sign). Trends between faces are barely tested. No measured case had a halogen, a precursor or a large ligand, or was on Mo or a compound."], "this_network": {"fragments": 72, "steps": {"with a saddle": 133, "with no saddle on their lowest proposed path": 2, "with an estimated top": 4, "dropped, since a fragment of theirs falls apart by itself": 1}, "layers": 11}, "how_steps_are_given": "Each functional's list is the reaction energy and the barrier (electronic, in eV), and log10 of the rate constant per second at 200, 300 and 400 °C. All are for the bare face, and count from reactants that lie apart, so crowding changes them. A rate is the constant times each reactant's coverage, and a landing's is for one site at its dose's pressure. The bonds and the prefactor are rev-vdW-DF2's, and the prefactor goes with the electronic barrier at 300 °C. The lists of fastest steps rank only scissions, chosen transfers and desorption, and not additions or most other reverse steps, which may be faster.", "cycle": {"simulation": "rev-vdW-DF2's at 650 °C", "outcome": "self-limited growth", "its last cycle's balance for each Mo atom, to two figures, without traces but with side reactions, which an endless supply of gas can make huge": "2.9 MoO2F2(g) + 8.1 CH3CH2OH(g) → Mo(s) + 0.2 MoOF4(g) + 1.6 MoOF3(g) + 0.11 MoOF2(g) + 4.2 CH3CHO(g) + 7.8 CO(g) + 16 H2(g)", "route": "One closed route along that cycle's net flows, for one unit of Mo. Others run beside it, so its net reaction needn't be the balance.", "net": {"reaction": "3 MoO2F2(g) + 4 CH3CH2OH(g) → Mo(s) + 2 MoOF3(g) + 8 CO(g) + 12 H2(g)", "electronic energy, and free energy at 200, 300 and 400 °C with each gas at 1 bar, in eV": {"rev-vdW-DF2": [16.76, 4.26, 2.24, 0.2], "r²SCAN+rVV10": [17.95, 5.44, 3.42, 1.38], "optB88-vdW": [16.2, 3.7, 1.68, -0.37], "RPBE": [15.68, 3.18, 1.16, -0.89]}, "agreement": "The functionals agree on the sign at 300 °C, where they differ by up to 2.26 eV, or 106% of its mean size.", "by_other_methods": {"about": "Enthalpy at 298 K, partly from measurement. The gases and the solid's free atoms are in each method, in Gaussians, with rev-vdW-DF2's vibrations. The atoms condense by their elements' measured enthalpies of sublimation (CRC Handbook, 2000), and a compound forms from its elements in rev-vdW-DF2. It has no spin–orbit coupling, whose lowering of a heavy atom would put deposition further downhill. No rate or simulation uses it. Against the tabulated enthalpies of 12 reductions of gaseous halides and oxides by H₂, the mean absolute error was 0.46 eV (20% of the mean size) in ωB97M-V, 0.55 (23%) in ωB97M(2) and 0.35 (15%) in CCSD(T). So ωB97M-V missed our pass mark (0.5 eV and 15%). On the 26 reactions by which the slabs' methods were checked, the mean absolute error was 0.72 eV (21% of the mean size) in ωB97M-V, 0.85 (25%) in ωB97M(2) and 0.32 (9.4%) in CCSD(T). On the 3 that burn ligands, the mean absolute error was 1.68 eV (2.7% of the mean size) in ωB97M-V, 1.68 (2.7%) in ωB97M(2) and 0.32 (2.1%) in CCSD(T) (on the 1 that gave a value). No scored case had Rh or Ir.", "enthalpy_at_25_°C_eV": {"CCSD(T)": 10.54, "ωB97M-V": 10.11, "ωB97M(2)": 11.41}}}, "doses": [{"dose": "MoO2F2", "sum": "3 MoO2F2(g) + 2 C2* → Mo(s) + 2 MoOF3(g) + 4 CO(g)", "steps": [{"step": "MoO2F2(g) → MoO2F2*", "times": "3", "rev-vdW-DF2": [-4.05, 0.0, 3.8, 3.8, 3.7], "r²SCAN+rVV10": [-4.54, 0.0, 3.8, 3.8, 3.7], "optB88-vdW": [-4.08, 0.0, 3.8, 3.8, 3.7], "RPBE": [-2.51, 0.0, 3.8, 3.8, 3.7]}, {"step": "MoO2F2* → MoO2F* + F*", "rev-vdW-DF2": [-0.27, 0.45, 8.3, 9.2, 9.7], "r²SCAN+rVV10": [-0.36, 0.43, 8.5, 9.3, 9.9], "optB88-vdW": [-0.27, 0.42, 8.7, 9.4, 10.0], "RPBE": [-0.16, 0.48, 8.0, 8.9, 9.5], "bonds_at_the_saddle": "Mo–F 2.96 Å", "log10_prefactor": 13.1}, {"step": "MoO2F2* → MoOF2* + O*, with no saddle by assumption", "times": "2", "note": "Many starts of MoO2F2* fell apart as they relaxed on the learned potential PET-MAD, so the simulation lets it split and rejoin with no saddle, beside any path that has one. DFT didn't test that.", "reaction_energy_eV": {"rev-vdW-DF2": -0.38, "r²SCAN+rVV10": -0.44, "optB88-vdW": -0.4, "RPBE": -0.38}}, {"step": "MoO2F* → MoO2* + F*", "rev-vdW-DF2": [0.08, 0.65, 5.1, 6.3, 7.1], "r²SCAN+rVV10": [0.0, 0.64, 5.2, 6.4, 7.2], "optB88-vdW": [0.06, 0.62, 5.4, 6.5, 7.3], "RPBE": [0.3, 0.79, 3.6, 5.0, 6.1], "bonds_at_the_saddle": "Mo–F 2.57 Å", "log10_prefactor": 12.0}, {"step": "MoOF2* + F* → MoOF3*", "times": "2", "rev-vdW-DF2": [0.16, 0.6, 5.6, 6.7, 7.5], "r²SCAN+rVV10": [0.23, 0.61, 5.5, 6.6, 7.5], "optB88-vdW": [0.16, 0.58, 5.9, 6.9, 7.7], "RPBE": [0.0, 0.64, 5.2, 6.4, 7.2], "bonds_at_the_saddle": "Mo–F 2.38 Å", "log10_prefactor": 12.0}, {"step": "MoOF3* → MoOF3(g)", "times": "2", "rev-vdW-DF2": [4.23, 4.23, -25.0, -17.3, -11.9], "r²SCAN+rVV10": [4.56, 4.56, -28.5, -20.2, -14.4], "optB88-vdW": [4.27, 4.27, -25.4, -17.6, -12.2], "RPBE": [2.89, 2.89, -10.7, -5.5, -1.9], "log10_prefactor": 19.9}, {"step": "MoO2* → MoO* + O*", "rev-vdW-DF2": [0.02, 10.8, 11.1, 11.3], "r²SCAN+rVV10": [-0.01, 10.8, 11.1, 11.3], "optB88-vdW": [-0.01, 0.15, 11.0, 11.3, 11.5], "RPBE": [-0.07, 0.07, 11.8, 11.9, 12.0], "bonds_at_the_saddle": "Mo–O 3.15 Å", "log10_prefactor": 12.6}, {"step": "MoO* → Mo(s) + O*, as at a kink, with no saddle by assumption", "reaction_energy_eV": {"rev-vdW-DF2": -1.58, "r²SCAN+rVV10": -1.63, "optB88-vdW": -1.51, "RPBE": -1.52}}, {"step": "C2* + O* → CCO*", "times": "2", "rev-vdW-DF2": [2.17, 2.7, -15.2, -10.2, -6.7], "r²SCAN+rVV10": [2.36, 2.87, -17.0, -11.7, -8.0], "optB88-vdW": [2.22, 2.74, -15.7, -10.6, -7.0], "RPBE": [1.98, 2.7, -15.2, -10.2, -6.7], "bonds_at_the_saddle": "C–O 1.58 Å", "log10_prefactor": 13.5}, {"step": "CCO* → CO* + C*", "times": "2", "rev-vdW-DF2": [-0.3, 0.84, 4.9, 6.4, 7.5], "r²SCAN+rVV10": [-0.37, 0.89, 4.4, 6.1, 7.2], "optB88-vdW": [-0.3, 0.79, 5.4, 6.9, 7.9], "RPBE": [-0.23, 0.64, 7.0, 8.2, 9.1], "bonds_at_the_saddle": "C–C 1.78 Å", "log10_prefactor": 13.9}, {"step": "C* + O* → CO*", "times": "2", "rev-vdW-DF2": [1.73, 2.56, -13.8, -9.0, -5.7], "r²SCAN+rVV10": [1.88, 2.79, -16.1, -11.0, -7.4], "optB88-vdW": [1.71, 2.54, -13.5, -8.8, -5.5], "RPBE": [1.4, 2.42, -12.3, -7.8, -4.7], "bonds_at_the_saddle": "C–O 1.88 Å", "log10_prefactor": 13.5}, {"step": "CO* → CO(g)", "times": "4", "rev-vdW-DF2": [1.97, 1.97, -4.7, -1.1, 1.4], "r²SCAN+rVV10": [2.17, 2.17, -6.7, -2.8, -0.1], "optB88-vdW": [1.91, 1.91, -4.0, -0.5, 1.8], "RPBE": [1.45, 1.45, 0.9, 3.5, 5.3], "log10_prefactor": 16.2}]}, {"dose": "CH3CH2OH", "sum": "4 CH3CH2OH(g) → 4 CO(g) + 12 H2(g) + 2 C2*", "steps": [{"step": "CH3CH2OH(g) → CH3CH2OH*", "times": "4", "rev-vdW-DF2": [-0.92, 0.0, 5.1, 5.0, 5.0], "r²SCAN+rVV10": [-1.08, 0.0, 5.1, 5.0, 5.0], "optB88-vdW": [-0.96, 0.0, 5.1, 5.0, 5.0], "RPBE": [-0.14, 0.0, 2.3, 2.2, 2.2]}, {"step": "CH3CH2OH* → CH3CH2O* + H*", "times": "4", "rev-vdW-DF2": [-1.61, 0.24, 12.0, 12.2, 12.3], "r²SCAN+rVV10": [-1.72, 0.26, 11.8, 12.0, 12.2], "optB88-vdW": [-1.63, 0.26, 11.7, 12.0, 12.1], "RPBE": [-1.41, 0.29, 11.5, 11.7, 11.9], "bonds_at_the_saddle": "O–H 1.19 Å", "log10_prefactor": 14.3}, {"step": "CH3CH2O* → CH3CHO* + H*", "times": "4", "rev-vdW-DF2": [-0.13, 0.8, 5.9, 7.1, 8.0], "r²SCAN+rVV10": [-0.21, 0.82, 5.8, 7.0, 7.9], "optB88-vdW": [-0.01, 0.89, 4.9, 6.3, 7.3], "RPBE": [0.03, 0.93, 4.6, 6.0, 7.0], "bonds_at_the_saddle": "C–H 1.56 Å", "log10_prefactor": 14.2}, {"step": "CH3CHO* → CH3CO* + H*", "times": "4", "rev-vdW-DF2": [-0.57, 0.3, 11.2, 11.6, 11.9], "r²SCAN+rVV10": [-0.6, 0.31, 11.0, 11.4, 11.7], "optB88-vdW": [-0.55, 0.32, 11.0, 11.4, 11.7], "RPBE": [-0.52, 0.31, 11.1, 11.5, 11.8], "bonds_at_the_saddle": "C–H 1.57 Å", "log10_prefactor": 14.2}, {"step": "CH3CO* → CH2CO* + H*", "times": "4", "rev-vdW-DF2": [-0.22, 0.42, 9.1, 9.6, 10.0], "r²SCAN+rVV10": [-0.27, 0.43, 9.0, 9.6, 10.0], "optB88-vdW": [-0.2, 0.48, 8.4, 9.1, 9.6], "RPBE": [-0.11, 0.52, 8.0, 8.8, 9.3], "bonds_at_the_saddle": "C–H 1.55 Å", "log10_prefactor": 13.3}, {"step": "CH2CO* → CHCO* + H*", "times": "4", "rev-vdW-DF2": [-0.57, 0.55, 8.6, 9.4, 9.9], "r²SCAN+rVV10": [-0.65, 0.55, 8.5, 9.3, 9.9], "optB88-vdW": [-0.47, 0.67, 7.3, 8.3, 9.0], "RPBE": [-0.59, 0.52, 8.9, 9.6, 10.2], "bonds_at_the_saddle": "C–H 1.31 Å", "log10_prefactor": 14.2}, {"step": "CHCO* → CO* + CH*", "times": "4", "rev-vdW-DF2": [-0.22, 0.77, 5.6, 6.9, 7.9], "r²SCAN+rVV10": [-0.32, 0.77, 5.6, 7.0, 7.9], "optB88-vdW": [-0.26, 0.75, 5.8, 7.1, 8.1], "RPBE": [-0.28, 0.75, 5.8, 7.1, 8.1], "bonds_at_the_saddle": "C–C 1.89 Å", "log10_prefactor": 13.7}, {"step": "CO* → CO(g)", "times": "4", "values": "as above"}, {"step": "CH* → C* + H*", "times": "4", "rev-vdW-DF2": [-0.01, 1.11, 2.3, 4.2, 5.5], "r²SCAN+rVV10": [-0.03, 1.18, 1.5, 3.5, 4.9], "optB88-vdW": [0.04, 1.17, 1.6, 3.6, 5.0], "RPBE": [0.16, 1.24, 0.9, 3.0, 4.5], "bonds_at_the_saddle": "C–H 1.53 Å", "log10_prefactor": 13.9}, {"step": "2 C* → C2*", "times": "2", "rev-vdW-DF2": [-0.13, 1.65, -4.3, -1.3, 0.9], "r²SCAN+rVV10": [-0.1, 1.72, -5.0, -1.9, 0.4], "optB88-vdW": [-0.21, 1.57, -3.5, -0.6, 1.4], "RPBE": [-0.35, 1.39, -1.5, 1.1, 2.8], "bonds_at_the_saddle": "C–C 2.06 Å", "log10_prefactor": 13.2}, {"step": "2 H* → H2*, with no saddle by assumption", "times": "12", "note": "Many starts of H2* fell apart as they relaxed on the learned potential PET-MAD, so the simulation lets it split and rejoin with no saddle, beside any path that has one. DFT didn't test that.", "reaction_energy_eV": {"rev-vdW-DF2": 1.01, "r²SCAN+rVV10": 1.13, "optB88-vdW": 0.99, "RPBE": 0.95}}, {"step": "H2* → H2(g)", "times": "12", "rev-vdW-DF2": [0.4, 0.4, 10.5, 11.1, 11.6], "r²SCAN+rVV10": [0.49, 0.49, 9.5, 10.3, 10.9], "optB88-vdW": [0.35, 0.35, 11.0, 11.6, 11.9], "RPBE": [0.21, 0.21, 12.6, 12.8, 13.0], "log10_prefactor": 14.7}]}]}, "competing_reactions": {"fastest_steps_of_each_reactant_and_ligand": {"MoO2F2*": [{"step": "MoO2F2* → MoOF2* + O*, with no saddle by assumption", "values": "as above"}, {"step": "MoO2F2* → MoOF2* + O*", "rev-vdW-DF2": [-0.38, 0.22, 10.5, 10.9, 11.2], "r²SCAN+rVV10": [-0.44, 0.19, 10.8, 11.2, 11.4], "optB88-vdW": [-0.4, 0.18, 10.9, 11.2, 11.4], "RPBE": [-0.38, 0.19, 10.8, 11.2, 11.4], "bonds_at_the_saddle": "Mo–O 2.65 Å", "log10_prefactor": 12.8}, {"step": "MoO2F2* → MoO2F* + F*", "values": "as above"}, {"step": "MoO2F2* → MoO2F2(g)", "rev-vdW-DF2": [4.05, 4.05, -24.8, -17.4, -12.2], "r²SCAN+rVV10": [4.54, 4.54, -30.0, -21.7, -15.9], "optB88-vdW": [4.08, 4.08, -25.1, -17.6, -12.4], "RPBE": [2.51, 2.51, -8.3, -3.8, -0.7], "log10_prefactor": 18.3}], "CH3CH2OH*": [{"step": "CH3CH2OH* + O* → CH3CH2O* + OH*", "rev-vdW-DF2": [-0.49, 0.15, 12.2, 12.2, 12.3], "r²SCAN+rVV10": [-0.55, 0.14, 12.2, 12.3, 12.3], "optB88-vdW": [-0.51, 0.16, 12.1, 12.2, 12.2], "RPBE": [-0.3, 0.28, 10.7, 11.1, 11.3], "bonds_at_the_saddle": "O–H 1.23 Å, H–O 1.19 Å", "log10_prefactor": 13.6}, {"step": "CH3CH2OH* → CH3CH2O* + H*", "values": "as above"}, {"step": "CH3CH2OH* + F* → CH3CH2O* + HF*", "rev-vdW-DF2": [0.07, 0.41, 9.3, 10.0, 10.5], "r²SCAN+rVV10": [0.16, 0.48, 8.5, 9.4, 9.9], "optB88-vdW": [0.11, 0.42, 9.2, 9.9, 10.4], "RPBE": [0.05, 0.43, 9.1, 9.8, 10.3], "bonds_at_the_saddle": "O–H 1.83 Å, H–F 0.97 Å", "log10_prefactor": 13.6}, {"step": "CH3CH2OH* → CH3CH2OH(g)", "rev-vdW-DF2": [0.92, 0.92, 7.4, 9.0, 10.1], "r²SCAN+rVV10": [1.08, 1.08, 5.8, 7.7, 8.9], "optB88-vdW": [0.96, 0.96, 7.0, 8.7, 9.8], "RPBE": [0.14, 0.14, 13.0, 13.1, 13.1], "log10_prefactor": 17.1}]}, "the_precursor_alone": {"about": "One dose and purge of the precursor on the clean face at 400 °C, in rev-vdW-DF2's simulation.", "gases_given_off_less_taken_up_per_nm2": {"MoO2F2(g)": -9.6, "MoOF4(g)": 4.5, "MoOF3(g)": 0.37, "MoF5(g)": 0.014}, "left_on_each_nm2": {"O*": 14}, "doubt": "For its gases to leave at 400 °C, the model's crowding has to weaken their binding: MoOF4's by at least 1.1 eV and MoOF3's by at least 1.5 eV. On a real face they may stay, or react in another way.", "one_of_its_routes": "MoO2F2(g) → 1/2 Mo(s) + 1/2 MoOF4(g) + 3/2 O*", "steps": [{"step": "MoO2F2(g) → MoO2F2*", "values": "as above"}, {"step": "MoO2F2* → MoOF2* + O*, with no saddle by assumption", "values": "as above"}, {"step": "MoOF2* → MoF2* + O*", "times": "1/2", "rev-vdW-DF2": [-0.71, 0.24, 9.9, 10.3, 10.6], "r²SCAN+rVV10": [-0.76, 0.24, 9.9, 10.4, 10.7], "optB88-vdW": [-0.73, 0.22, 10.1, 10.5, 10.8], "RPBE": [-0.63, 0.23, 10.0, 10.4, 10.7], "bonds_at_the_saddle": "Mo–O 2.72 Å", "log10_prefactor": 12.4}, {"step": "MoF2* → MoF* + F*", "times": "1/2", "rev-vdW-DF2": [0.3, 0.93, 4.0, 5.7, 6.9], "r²SCAN+rVV10": [0.25, 0.94, 3.9, 5.6, 6.8], "optB88-vdW": [0.3, 0.93, 4.0, 5.7, 7.0], "RPBE": [0.15, 0.79, 5.5, 6.9, 8.0], "bonds_at_the_saddle": "Mo–F 2.29 Å", "log10_prefactor": 13.9}, {"step": "MoF* → Mo* + F*", "times": "1/2", "rev-vdW-DF2": [0.16, 0.58, 6.5, 7.6, 8.3], "r²SCAN+rVV10": [0.12, 0.62, 6.1, 7.2, 8.0], "optB88-vdW": [0.13, 0.55, 6.8, 7.8, 8.5], "RPBE": [0.41, 0.72, 5.0, 6.3, 7.3], "bonds_at_the_saddle": "Mo–F 2.80 Å", "log10_prefactor": 12.7}, {"step": "MoOF2* + F* → MoOF3*", "times": "1/2", "values": "as above"}, {"step": "MoOF3* + F* → MoOF4*, with no saddle by assumption", "times": "1/2", "note": "Many starts of MoOF4* fell apart as they relaxed on the learned potential PET-MAD, so the simulation lets it split and rejoin with no saddle, beside any path that has one. DFT didn't test that.", "reaction_energy_eV": {"rev-vdW-DF2": 0.59, "r²SCAN+rVV10": 0.57, "optB88-vdW": 0.61, "RPBE": 0.79}}, {"step": "MoOF4* → MoOF4(g)", "times": "1/2", "rev-vdW-DF2": [3.61, 3.61, -20.1, -13.5, -8.9], "r²SCAN+rVV10": [4.19, 4.19, -26.3, -18.6, -13.3], "optB88-vdW": [3.7, 3.7, -21.1, -14.4, -9.7], "RPBE": [2.01, 2.01, -3.1, 0.5, 3.0], "log10_prefactor": 18.2}, {"step": "Mo* → Mo(s)", "times": "1/2", "reaction_energy_eV": {"rev-vdW-DF2": -1.12, "r²SCAN+rVV10": -1.18, "optB88-vdW": -1.03, "RPBE": -0.99}}]}, "by_thermodynamics": {"about": "Each reactant's most favourable overall reaction by itself or with the film, whatever its rate, among the calculated solids and this network's gases, by rev-vdW-DF2's free energy at 300 °C.", "MoO2F2": {"reaction": "1/4 Mo(s) + MoO2F2(g) → 3/4 MoO2(s) + 1/2 MoOF4(g)", "electronic energy, and free energy at 200, 300 and 400 °C with each gas at 1 bar, in eV": {"rev-vdW-DF2": [-1.27, -0.66, -0.54, -0.43], "r²SCAN+rVV10": [-1.52, -0.92, -0.8, -0.68], "optB88-vdW": [-1.39, -0.78, -0.66, -0.55], "RPBE": [-0.26, 0.34, 0.46, 0.58]}, "agreement": "The functionals disagree on the sign at 300 °C, where they differ by up to 1.26 eV, or 205% of its mean size."}, "CH3CH2OH": {"reaction": "9/2 Mo(s) + CH3CH2OH(g) → 2 Mo2C(s) + 1/2 MoO2(s) + 3 H2(g)", "electronic energy, and free energy at 200, 300 and 400 °C with each gas at 1 bar, in eV": {"rev-vdW-DF2": [-1.44, -2.97, -3.15, -3.34], "r²SCAN+rVV10": [-1.17, -2.7, -2.88, -3.07], "optB88-vdW": [-1.52, -3.05, -3.23, -3.42], "RPBE": [-0.39, -1.92, -2.1, -2.29]}, "agreement": "The functionals agree on the sign at 300 °C, where they differ by up to 1.13 eV, or 40% of its mean size."}}, "decomposition_in_the_gas": {"method": "Single points in Gaussian bases in our DFT code, on PBE0-D3(BJ) structures, for the single steps that a search with the learned potential OrbMol-v2 found likeliest. Saddles have transition-state theory's rates, and bonds that break without one a ceiling, from rejoining at every collision. The rates are for 10 Pa of the vapour in 100 Pa of N2, and are forward ones alone, so less is lost where the products rejoin. Surfaces, chains and routes of several steps aren't counted, and can be far faster. Against 5 measured rates of silanes' and aluminium alkyls' eliminations at high pressure, the rates were off by a mean factor of 18.1 in ωB97M-V, 19.8 in PBE0-D3(BJ) and 86.0 in r²SCAN-D4. As free-energy barriers, in ωB97M-V, 8 differences between them of over 0.2 eV (0.68 on average) were 29% off, and 100% had the right sign. So ωB97M-V missed our pass mark (tenfold, with differences under 50% off and 85% right in sign). No transition metal's rate was checked, nor the slowing at low pressure. These rates aren't in the simulation.", "MoO2F2": {"fastest_at_400_°C": "MoO2F2 → MoO2F + F", "log10 of a ceiling on the calculated channels' forward rate per second at 200, 300 and 400 °C": {"ωB97M-V": [-42.4, -32.4, -25.4], "PBE0-D3(BJ)": [-42.2, -32.2, -25.2], "r²SCAN-D4": [-44.9, -34.4, -27.0], "ωB97M(2)": [-42.9, -32.7, -25.7], "CCSD(T)": [-42.1, -32.1, -25.1]}}, "CH3CH2OH": {"fastest_at_400_°C": "CH3CH2OH → C2H4 + H2O", "log10 of the calculated channels' forward rate per second at 200, 300 and 400 °C": {"ωB97M-V": [-16.4, -11.2, -7.5], "PBE0-D3(BJ)": [-16.1, -10.9, -7.2], "r²SCAN-D4": [-14.7, -9.7, -6.2], "ωB97M(2)": [-16.9, -11.6, -7.8], "CCSD(T)": [-17.1, -11.8, -7.9]}}}}, "simulated_growth": {"about": "Simulated every 25 °C. Growth is the metal's atoms a nm² in the last cycle, and counts from 0.15. It's unlimited, as in chemical vapour deposition, if it's over 30 or if a dose of the precursor by itself still deposits over a quarter as much after 200 to 1,900 s of it, on the shared steps, which lack any traps or routes that this cycle's add. That deposit may then still be changing, by tenfold or more. What one reactant deposits otherwise is named at about that share, and etching is a net loss of the metal. Such rates assume an endless supply of gas. Self-limited growth needn't be saturated, since the cycle may clear the residues that stop a reactant by itself. A window is where growth is self-limited, the metal's share of the deposit is within 9 at.% of the film's, the precursor doesn't go on depositing with its residues, and no foreign solid is named. One is named only if it's favoured at the end of every dose (in unlimited growth, of the precursor's), among the elements and the incomplete set of compounds, nearly all binary, that were calculated. The face also has to hold over one atom a nm² of each of its foreign elements, even if only in whole ligands, so a solid may be favoured within a window too. Of several, the one that gains most for each of its atoms is named, though another may be more stable. All four functionals put every checked deposition from a halide, a carbonyl or RuO4 too far uphill, by about half of its enthalpy's mean size, so a lack of growth, or etching, may be false even where they agree.", "doubt": "Near or below the simulated amounts of O*, DFT's layers rebuild the face or react, so their saturation is unsure, and a real face may go on reacting.", "rev-vdW-DF2": {"outcomes": {"50 to 150 °C": "no growth of Mo", "175 to 225 °C": "no growth of Mo, with solid C favoured", "250 to 625 °C": "no growth of Mo, with solid MoO2 favoured", "650 °C": "self-limited growth"}, "°C": [100, 150, 200, 250, 300, 350, 400], "Mo in a cycle": [0, 0.0086, 0, 0, 0, 0, 0], "Mo from the precursor alone": [0, 0.013, 0, 0, 0, 0, 0], "at_400_°C_where_the_cycles_give_no_growth": {"left_on_each_nm2": {"O*": 14}}}, "r²SCAN+rVV10": {"outcomes": {"50 to 225 °C": "no growth of Mo", "250 to 650 °C": "no growth of Mo, with solid MoO2 favoured"}, "°C": [100, 150, 200, 250, 300, 350, 400], "Mo in a cycle": [0, 0, 0, 0, 0, 0, 0], "Mo from the precursor alone": [0, 0, 0.015, 0, 0, 0, 0], "at_400_°C_where_the_cycles_give_no_growth": {"left_on_each_nm2": {"O*": 14}}}, "optB88-vdW": {"outcomes": {"50 to 150 °C": "no growth of Mo", "175 to 225 °C": "no growth of Mo, with solid C favoured", "250 to 650 °C": "no growth of Mo, with solid MoO2 favoured"}, "°C": [100, 150, 200, 250, 300, 350, 400], "Mo in a cycle": [0, 0.0058, 0, 0, 0, 0, 0], "Mo from the precursor alone": [0, 0.007, 0.0098, 0, 0, 0, 0], "still_changing_in_the_last_cycle": "175 °C", "at_400_°C_where_the_cycles_give_no_growth": {"left_on_each_nm2": {"O*": 14}}}, "RPBE": {"outcomes": {"50 to 525 °C": "no growth of Mo", "550 to 650 °C": "etching"}, "°C": [100, 150, 200, 250, 300, 350, 400], "Mo in a cycle": [0, 0, 0, 0, 0, 0, 0], "Mo from the precursor alone": [0.0082, 0, 0, 0, 0, 0, 0], "still_changing_in_the_last_cycle": "50 °C", "at_400_°C_where_the_cycles_give_no_growth": {"left_on_each_nm2": {"O*": 14}}}, "rev-vdW-DF2, if every adsorbate crowds every other": {"50 to 175 °C": "no growth of Mo", "200 to 225 °C": "no growth of Mo, with solid C favoured", "250 to 650 °C": "no growth of Mo, with solid MoO2 favoured"}, "rev-vdW-DF2, if a metal atom can join or leave the film with one halogen, as at a kink": {"50 to 200 °C": "no growth of Mo", "225 to 550 °C": "no growth of Mo, with solid MoO2 favoured", "575 to 650 °C": "self-limited growth"}}, "one_simulated_cycle": {"about": "Cycle 100 of rev-vdW-DF2's simulation at 650 °C, on each nm². Only the largest amounts are given.", "doses": [{"dose": "MoO2F2", "gases_given_off_less_taken_up": {"MoO2F2(g)": -21, "CO(g)": 14, "MoOF3(g)": 12, "MoOF4(g)": 1.4, "MoOF2(g)": 0.77, "MoO2F(g)": 0.027, "MoF4(g)": 0.008}, "left_after_its_purge": {"O*": 14}}, {"dose": "CH3CH2OH", "gases_given_off_less_taken_up": {"H2(g)": 120, "CH3CH2OH(g)": -59, "CO(g)": 42, "CH3CHO(g)": 30, "CH2CO(g)": 0.28, "CH2CHOH(g)": 0.041, "HF(g)": 0.023}, "left_after_its_purge": {"C2*": 6.2, "C*": 1.7}}]}, "simulated_window_up_to_400_°C": {"rev-vdW-DF2": "none", "r²SCAN+rVV10": "none", "optB88-vdW": "none", "RPBE": "none", "agreement": "No functional has one.", "rev-vdW-DF2, if every adsorbate crowds every other": "none", "rev-vdW-DF2, if a metal atom can join or leave the film with one halogen, as at a kink": "none", "solids_within_a_cycle": "At 650 °C rev-vdW-DF2 favours solid MoO2 after MoO2F2, by 0.21 eV an atom; and C after CH3CH2OH, by 0.46 eV an atom. The model keeps such atoms on top, for another dose to remove, so a real film may be less pure, or that solid."}}